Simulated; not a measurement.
{"property": "core-level binding energies and their shifts (XPS)", "surface": "bare NiSi(010), in the setting Pnma, whose b is the shortest axis", "species": "SiF4 (silicon tetrafluoride), after a reaction on the surface. It is split into F3Si (bonded to the surface's Si) and F (bonded to the surface's Si). Within the adsorbate 1 Si–F bond opened.", "structure_from": "r²SCAN+rVV10 in our DFT code relaxed it, after a search with a learned potential. That search was for the whole adsorbate and met this product on the way, so other products may lie lower, and the barrier to it wasn't calculated. In that functional it lies at -1.39 eV from the clean slab and the free adsorbate.", "series": ["Core levels of the products of the adsorption of the compounds SiX4 on bare NiSi(010), in the setting Pnma, whose b is the shortest axis, changing the ligands", "Core levels of the products of the adsorption of the compounds MF4 on bare NiSi(010), in the setting Pnma, whose b is the shortest axis, changing the central atom M", "Core levels of the products of the adsorption of SiF4 on bare silicides and aluminides, changing the compound"], "slab": "The slab was cut from the bulk crystal, with 5 atomic layers. The lowest 2 are held at the bulk's places. Here its cell has 40 Ni, 41 Si and 4 F in all, on 1.13 nm², which makes 0.89 of the added species per nm². This five-layer slab takes a (1×2) distortion of up to 0.5 Å, which is calculated and not a measured one, and an adsorbate can change it. The clean face is metastable, as a rearranged form of a slab of 80 atoms lies about 0.1 eV lower in r²SCAN+rVV10.", "definition": "A binding energy is the energy that takes one electron out of that atom's core shell, with the other electrons relaxed and the nuclei held, as in the main line of an X-ray photoelectron spectrum (XPS). It counts from the Fermi level. For a shift from a gas, the clean face's work function is added. A shift is this line less the other, so that a positive one is a higher binding energy. Its initial-state part is the change in the depth of the shell's Kohn–Sham level without a hole, and its final-state part is the rest, which is negative where the hole is better screened. Satellites, multiplets and vibrations are left out.", "method": "Plane-wave PAW DFT in VASP 6.6.1, in r²SCAN, RPBE and PBEsol, all on that one structure, with a cutoff of 450 eV, real-space projectors, Gaussian smearing of 0.15 eV, a shifted 3×3 mesh, and the Coulomb kernel cut off across the vacuum. The PAW files are Ni, Si_GW and F. Each energy is the difference of two self-consistent total energies, with and without the hole (ΔSCF). The hole is spherical and has no spin, and the rest of the core is frozen. The runs have no spin. The electron goes to the Fermi level. Our own classical correction, for a charge and its mirror image with the calculated dipole, takes out the repulsion of the hole's periodic images. Charges are Bader's, from critic2, and count the hole's own. They're only a rough guide to a shift, since a hole makes its atom's basin swell, and the border between two atoms of one element moves easily. So a species' gain of Bader electrons overstates what the hole draws from the slab, most of all where its atom is bonded to the surface. A bond here is a distance within about 0.4 Å of the sum of two covalent radii.", "scale": "The calculation gives only differences, so each functional is made to match one measured line of each element, which no shift depends on: Si 2p3/2 at 107.1 eV in SiH4 gas (our estimate from the 107.3 eV that Ozaki et al., 2016 give for Si 2p, which we take for the doublet's centre); F 1s at 694.31 eV in HF gas (as given by Beach, 1985); Ni 2p3/2 at 852.8 eV from the Fermi level in NiAl (as given by Hsu et al., 1988).", "known_errors": "Our lab check was on faces of metals, clean and with atoms or small molecules. r²SCAN missed 19 measured shifts of the substrate's own top atoms by 0.07 eV on average, or 20% of their mean size (RPBE by 0.06 eV and PBEsol by 0.06 eV), and by 0.1 at most, and had the right sign in 15 of the 15 of 0.2 eV or more. It missed 34 binding energies by 0.20 eV on average, or 0.05% (RPBE by 0.26 eV and PBEsol by 0.27 eV), and by 0.7 at most. In a change of those from one species or surface to another it missed by 0.29 eV, or 23% of the changes' mean size. That met our own marks. It had no case like this one, with such a species on this sort of substrate, so these values' errors may be larger. The scale of Ni is set in a metallic crystal, and carries over to other materials less well. On such scales r²SCAN's binding energies of gases were off from measurements by -0.1 to +0.1 eV for Sn, -1.2 to -0.3 eV for Ti, -1.1 to -0.3 eV for Cr, +0.3 to +0.4 eV for Fe and +0.2 to +0.9 eV for Co (at most 0.3%), and no other element was tested. A distance between such a line and another element's has that error too, and shifts between like compounds should be surer. On the molecules by which we chose the PAW files, r²SCAN's shifts differed on average from those of all-electron PySCF, whose whole core relaxes, by 0.18 eV for Si (7%; 6 molecules; 0.11 eV in the final-state part alone), 0.03 eV for F (3%; 8 molecules; 0.01 eV in the final-state part alone) and 0.08 eV for Ni (8%; 3 molecules; 0.23 eV in the final-state part alone). In tests on Al, Cu or Ru, a line moved by 0.02 eV on average and 0.07 at most with the holes twice as far apart, at the same coverage (6 holes, in PBEsol); by 0.01 eV on average and 0.02 at most with a finer k-mesh (6 holes, in PBEsol); by 0.04 eV on average and 0.14 at most with a cutoff of 600 eV and exact projectors (6 holes, in r²SCAN). At the top of a tall species the holes' distance moved one by 0.11 eV. No thicker slab of a metal was tested. No shift of a surface species from a free molecule was checked against measurements, and such a one also has the error of the face's vacuum level. The lines are for this coverage, and include the field of the species in the other cells. In three PBEsol tests outside metals, a quarter of the coverage moved a line by 0.14 to 0.37 eV, or 14 to 27% of the species' change to the vacuum level. A line also depends on its structure: bonds 0.02 Å shorter moved one molecule's Hf 4f by 0.22 eV.", "substrate": {"about": "Its own lines are of a hole in a supercell of 96 atoms of the bulk crystal, at the slab's calculated lattice. The scales' crystals have lattices of their own, so even a pure metal's line can differ a little from the one that sets its scale.", "binding_energy_eV": {"Ni 2p3/2": {"r²SCAN": 853.74, "RPBE": 853.68, "PBEsol": 853.66}, "Si 2p3/2": {"r²SCAN": 99.57, "RPBE": 99.68, "PBEsol": 99.77}}, "clean_face's_work_function_eV": {"r²SCAN": 4.72, "RPBE": 4.54, "PBEsol": 4.73}, "work_function_with_the_species_in_r²SCAN_eV": 5.34}, "lines": [{"line": "Si 2p3/2", "atom": "Si1", "which_is": "Si in F3Si, bonded to 3 F, and to Si of the surface", "atoms_like_it_with_itself": 1, "bond_lengths_ang": {"F": [1.58, 1.59, 1.59], "surface Si": [2.33]}, "height_over_the_clean_face's_outermost_heavy_atom_ang": 2.2, "binding_energy_eV": {"r²SCAN": 102.29, "RPBE": 102.17, "PBEsol": 102.12}, "shifts": [{"from": "the substrate's own line", "eV": {"r²SCAN": 2.73, "RPBE": 2.49, "PBEsol": 2.35}, "initial-state_part_in_r²SCAN_eV": 0.97, "final-state_part_in_r²SCAN_eV": 1.76}, {"from": "free SiF4's Si bonded to 4 F", "eV": {"r²SCAN": -4.86, "RPBE": -4.84, "PBEsol": -4.75}, "initial-state_part_in_r²SCAN_eV": -1.37, "final-state_part_in_r²SCAN_eV": -3.49}], "in_r²SCAN": {"bader_charge_without_and_with_the_hole_e": [2.16, 2.13], "species'_gain_of_bader_electrons_with_the_hole": 0.76, "correction_for_the_hole's_images_already_included_eV": -0.05}}, {"line": "F 1s", "atom": "F2", "which_is": "F, bonded to Si of the surface", "atoms_like_it_with_itself": 1, "bond_lengths_ang": {"surface Si": [1.61]}, "height_over_the_clean_face's_outermost_heavy_atom_ang": 1.6, "binding_energy_eV": {"r²SCAN": 685.07, "RPBE": 685.0, "PBEsol": 685.06}, "shifts": [{"from": "free SiF4's F bonded to Si", "eV": {"r²SCAN": -4.78, "RPBE": -4.81, "PBEsol": -4.74}, "initial-state_part_in_r²SCAN_eV": -1.11, "final-state_part_in_r²SCAN_eV": -3.67}], "in_r²SCAN": {"bader_charge_without_and_with_the_hole_e": [-0.87, -0.09], "species'_gain_of_bader_electrons_with_the_hole": 0.35, "correction_for_the_hole's_images_already_included_eV": -0.02}}, {"line": "F 1s", "atom": "F3", "which_is": "F in F3Si, bonded to Si", "atoms_like_it_with_itself": 3, "bond_lengths_ang": {"Si": [1.59]}, "height_over_the_clean_face's_outermost_heavy_atom_ang": 2.5, "binding_energy_eV": {"r²SCAN": 686.08, "RPBE": 685.97, "PBEsol": 685.98}, "shifts": [{"from": "free SiF4's F bonded to Si", "eV": {"r²SCAN": -3.77, "RPBE": -3.84, "PBEsol": -3.82}, "initial-state_part_in_r²SCAN_eV": -0.98, "final-state_part_in_r²SCAN_eV": -2.79}], "in_r²SCAN": {"bader_charge_without_and_with_the_hole_e": [-0.85, -0.05], "species'_gain_of_bader_electrons_with_the_hole": 0.54, "range_of_the_like_atoms'_initial-state_shifts_from_this_one_eV": [-0.13, 0.03], "correction_for_the_hole's_images_already_included_eV": -0.08}}, {"line": "Si 2p3/2", "atom": "Si4", "which_is": "surface Si bonded to 4 Ni and Si, and to Si of the species", "atoms_like_it_with_itself": 1, "bond_lengths_ang": {"Ni": [2.27, 2.4, 2.43, 2.44], "Si": [2.47], "species Si": [2.33]}, "height_over_the_clean_face's_outermost_heavy_atom_ang": 0.1, "binding_energy_eV": {"r²SCAN": 99.04, "RPBE": 99.16, "PBEsol": 99.28}, "shifts": [{"from": "the substrate's own line", "eV": {"r²SCAN": -0.52, "RPBE": -0.51, "PBEsol": -0.48}, "initial-state_part_in_r²SCAN_eV": -0.57, "final-state_part_in_r²SCAN_eV": 0.05}], "in_r²SCAN": {"bader_charge_without_and_with_the_hole_e": [0.46, -0.83], "correction_for_the_hole's_images_already_included_eV": 0.0}}, {"line": "Si 2p3/2", "atom": "Si5", "which_is": "surface Si bonded to 4 Ni and Si, and to F of the species", "atoms_like_it_with_itself": 1, "bond_lengths_ang": {"Ni": [2.26, 2.37, 2.42, 2.43], "Si": [2.49], "species F": [1.61]}, "height_over_the_clean_face's_outermost_heavy_atom_ang": 0.1, "binding_energy_eV": {"r²SCAN": 100.07, "RPBE": 100.12, "PBEsol": 100.2}, "shifts": [{"from": "the substrate's own line", "eV": {"r²SCAN": 0.51, "RPBE": 0.44, "PBEsol": 0.44}, "initial-state_part_in_r²SCAN_eV": 0.22, "final-state_part_in_r²SCAN_eV": 0.29}], "in_r²SCAN": {"bader_charge_without_and_with_the_hole_e": [1.06, 0.41], "correction_for_the_hole's_images_already_included_eV": 0.0}}], "agreement_of_the_functionals": {"shifts_whose_sign_they_agree_on": 6, "shifts_whose_sign_they_disagree_on": 0, "their_mean_span": "0.12 eV, or 4% of the shifts' mean size"}, "clean_face's_top_atoms'_binding_energies_in_r²SCAN_eV": ["Si bonded to 4 Ni and Si, 0.0 Å deep: 98.99", "Si bonded to 5 Ni, 0.0 Å deep: 99.49", "Si bonded to 6 Ni and Si, 1.7 Å deep: 99.35"], "structure": {"about": "In Å, with z along the outward normal. The atoms with lines are numbered, and the rest of the species and the slab's nearest atoms follow.", "cell_ang": [[10.179, 0.0, 0.0], [0.0, 11.095, 0.0], [0.0, 0.0, 20.0]], "atoms": ["Si1 0.00 0.00 0.00", "F2 -2.83 -1.19 -0.63", "F3 1.53 0.31 0.31", "Si4 -0.59 0.82 -2.10", "Si5 -3.12 -1.80 -2.09", "F -0.15 -1.57 0.20", "F -0.84 0.68 1.15", "Ni -4.80 -3.31 -2.24", "Ni -2.27 2.34 -2.22", "Ni -4.68 -0.78 -3.56", "Ni -2.14 -0.20 -3.62", "Ni 0.28 3.08 -2.32", "Ni -2.26 -4.06 -2.35", "Ni 0.38 -0.80 -3.64", "Si 1.26 1.41 -3.63", "Si -1.26 -2.40 -3.63", "Ni 0.25 -3.31 -2.22", "Si -1.28 3.28 -3.93", "Si -3.83 -4.28 -3.94", "Si 1.97 -1.91 -2.32", "Si -3.08 -1.31 -5.41", "Si -0.54 0.33 -5.43", "Ni 2.80 2.29 -2.25", "Si -3.72 1.43 -3.66", "Si -6.26 -2.42 -3.68"]}, "run_times": ["the ground state of a slab in VASP, in PBEsol and then RPBE and then r²SCAN (85 atoms): 2,283 s on 16 vCPUs (AMD EPYC).", "a core hole of a slab in VASP, in PBEsol and then RPBE and then r²SCAN, 5 runs (85 atoms): 1,442 to 4,967 s each on 16 vCPUs (AMD EPYC, Intel Xeon)."]}